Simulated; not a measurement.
{"formula": "BaLa2CoS5", "space_group": "I4/mcm", "property": "effective masses", "method": {"name": "r²SCAN without spin–orbit coupling or phonons, as the bare bands' conductivity masses, averaged over each edge's carriers at 300 K", "program": "The DFT code and BoltzTraP2 26.3.1", "known_error": "We have no test on magnets or on bands as narrow as its electrons', whose masses depend strongly on the functional, and whose real carriers often hop as small polarons."}, "notes": ["A carrier's mass is the harmonic mean over directions.", "The distance to the next band is the least at one k-point, among the states within 0.1 eV of the edge.", "The moments are held in their order, which a real crystal may have lost at 300 K. Another order, even of nearly the same energy, can halve or double a heavy mass.", "Coordinates of k are in the reciprocal axes of the conventional cell.", "The remaining notes are on the crystal's structure and ground state.", "r²SCAN can choose the wrong magnetic order, or give one to a crystal that really has none."], "caution": "Some of these results are doubtful; see the notes after them.", "structure": {"cell": {"a": 7.985, "c": 13.603}, "sites": [["Ba", "4a", 0, 0, 0.25], ["La", "8h", 0.1643, 0.6643, 0], ["Co", "4b", 0, 0.5, 0.25], ["S", "4c", 0, 0, 0], ["S", "16l", 0.147, 0.647, 0.3624]], "relaxed_in": "r²SCAN", "starting_structure": "a measured one from the Crystallography Open Database"}, "values": {"electron_mass_mₑ": 3.2, "electron_masses_by_direction_mₑ": {"in the ab plane": 3.8, "along c": 2.4}, "electron_density_of_states_mass_mₑ": 3.1, "effective_density_of_conduction_states_at_300_K_per_cm3": 1.4e+20, "conduction_bottom_at": "zone-boundary point k = (0, 0, 1)", "distance_to_the_next_conduction_band_of_its_spin_eV": 0.43, "hole_mass_mₑ": 2.0, "hole_masses_by_direction_mₑ": {"in the ab plane": 2.0, "along c": 2.0}, "hole_density_of_states_mass_mₑ": 3.8, "effective_density_of_valence_states_at_300_K_per_cm3": 1.9e+20, "valence_top_at": "near k = (0.24, 0.24, 0)", "distance_to_the_next_valence_band_of_its_spin_eV": 0.08}, "ground_state": {"method": "r²SCAN", "program": "dft", "energy_above_hull_meV_per_atom": 0, "magnetic_order": "antiferromagnetic"}, "notes_on_the_results": {"notes": ["The gap of these bands, 1.20 eV, is well under HSE06's, 2.45, but HSE06 can overstate the gaps of such compounds, so either may be the nearer.", "The remaining notes are on the crystal's structure and ground state.", "Without a U, the gap in r²SCAN of a compound with moments on an open d shell can be several times too narrow."]}, "run_times": {"this_property": ["r²SCAN single point with band energies, 4 runs (18 atoms, 5×5×5 k-mesh, spin-polarised): from 54 s (bands at 1 k-point) to 7.3 min (bands at 84 k-points) on 4 vCPUs (Intel Xeon), summing to 18 min.", "r²SCAN single point with band energies, 2 runs (18 atoms, 5×5×5 k-mesh, bands at 320 k-points, spin-polarised): 4.4 to 5.2 min each on 16 vCPUs (Intel Xeon).", "BoltzTraP2, band interpolation and Boltzmann transport (18 atoms, 12 bands, 199 irreducible k-points): 6 s on 4 vCPUs (AMD EPYC).", "Together these used 3.8 vCPU-hours."]}}